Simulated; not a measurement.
{"formula": "Pd12Cu6Bi", "space_group": "R-3", "property": "Bader charges", "method": {"name": "r²SCAN, with Bader's analysis of the density", "program": "our DFT code", "known_error": "In our tests on over 100 crystals, our DFT code's and VASP's mean charges of an element differed by 0.01 e in the median, and by about 0.3 e at most, in perchlorates, where our DFT code's match a calculation with all the electrons."}, "notes": ["A Bader charge is not an oxidation state: in a salt it's usually smaller, and in an alloy it also counts how the atoms share the space.", "Our own script averages the atoms' charges, and gives any maximum of the density on a bond between two like atoms of a non-metal or metalloid to those atoms.", "Electrons between the atoms, as in an electride, count as an atom's unless the density has a maximum there.", "The values leave out spin–orbit coupling."], "values": {"mean_charges_e": {"Pd": -0.19, "Cu": 0.26, "Bi": 0.74}, "mean_basin_volumes_Å3": {"Pd": 15.6, "Cu": 11.6, "Bi": 17.1}}, "structure": {"cell": {"a": 11.88, "c": 6.725}, "sites": [["Pd", "18f", 0.011, 0.1427, 0.6595], ["Pd", "18f", 0.0629, 0.5591, 0.6724], ["Cu", "18f", 0.0332, 0.2798, 0.3282], ["Bi", "3a", 0, 0, 0]], "relaxed_in": "r²SCAN", "starting_structure": "a calculated one from the Alexandria database"}, "ground_state": {"method": "r²SCAN", "program": "our DFT code", "energy_above_hull_meV_per_atom": 42, "magnetic_order": "none"}, "run_times": {"this_property": ["Our DFT code, r²SCAN single point with Bader charges (19 atoms, 392 k-points): 71 s on 16 vCPUs (Intel Xeon)."]}}